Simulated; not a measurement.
{"material": "amorphous SiO₂/largely crystalline HfO₂ with an oxide layer of 75% V and 25% Mg", "family": "dipole layers between amorphous silica and largely crystalline hafnia", "design": {"dopant": "Mg", "codopant": "V", "share": 75}, "added_cations_1e14_per_cm2": {"Mg": 1.81, "V": 5.44}, "method": "Learned potentials made this structure. NEP89 quenched the two films, and PET-MAD relaxed them, and then, with every mass set to 25 u, melted the middle of the stack at 5000 K, held it at 3200 K for 4.5 ps, cooled it to 1400 K in 9 ps and then to 100 K, and relaxed it. r²SCAN in our DFT code at 500 eV (PAW, Γ point, dipole correction) then relaxed it for up to 12 steps, towards 0.12 eV/Å. Atoms tagged 0 stayed where the potentials put them, and those tagged 2 moved as one body. The undoped stacks' and crystalline oxides' values were calculated beforehand in our DFT code, with the same PAW files. A threshold shift is the vacuum step of a blank, which is the same stack with a layer of HfO₂, less this stack's.", "check_against_measurements": {"summary": "This method missed its check against measured shifts twice. At first, against the stack with no layer, only three of La, Al, Y, Mg and Sc had the right sign, where four were asked. The blank was brought in after that, and Ti, Ta, Sr and three lanthanides were tried, the last with Y standing in for them in the melt. Differences between layers were then 0.32 V off (root mean square), where 0.25 was allowed and predicting no change gives 0.44. Against the blank, ten of the 11 shifts were too negative, and two of the three measured as positive weren't reproduced. The most negative shift was about twice the largest reported for it, and for the four new elements with negative measured shifts, differences were no better than predicting none. So the check supports a large change's direction, and not its size. Most measured doses are unknown, and two values are inferred from abstracts. The other elements, and the gap, thickness and energy, are unchecked.", "properties": {"threshold shift": {"bar": "missed, with differences between layers 0.32 V off, where 0.25 was allowed and predicting no change gives 0.44, and two of three measured positive shifts not reproduced", "least_change_taken_as_resolved": "0.75 V"}}}, "limits": "There is no silicon channel, gate metal or fixed charge, and the layer was put at the interface by hand. The potentials have no explicit long-range electrostatics. PET-MAD's energies favour large dipoles more than r²SCAN's do, so it probably exaggerates differences between layers. The slab's free faces can set its gap. The melt's height is fixed by an assumed volume for each oxide, which the added thickness mostly repeats.", "zero_of_the_shifts": "The blank only adds HfO₂ to HfO₂, which should shift nothing, yet its vacuum step lies 0.26 ± 0.05 V from that of the stack with no layer, for an unknown cause. So the zero of these shifts is unsure by about that much, and those from the blank were mostly more negative than the measured ones. This layer's mean shift is negative from the blank and positive from the stack with no layer, so the calculation doesn't show which way it moves a threshold.", "cells": 122, "threshold_shift_V": {"mean": -0.154, "standard_error": 0.07}, "added_thickness_angstrom": {"mean": 3.091, "standard_error": 0.031}, "slab_gap_r2SCAN_plus_HSE06_opening_eV": {"mean": 2.963, "standard_error": 0.076}, "energy_per_cation_from_crystalline_oxide_eV": {"mean": -0.192, "standard_error": 0.032}, "single_cells_shifts_V": [0.77, -0.44, -0.17, -1.58, -0.02, 0.59, 0.73, 0.04, 1.34, -0.19, -0.53, -1.57, 0.26, -0.0, -0.1, -1.26, -0.83, 0.52, 0.64, -0.46, -0.44, 0.26, -1.21, -0.9, 0.18, -0.61, -0.54, -0.02, 0.32, -0.36, -1.14, -0.88, 0.24, 0.14, -1.44, -0.86, -0.73, -1.3, 0.5, 0.99, -0.16, 0.32, 0.94, -0.68, 0.49, 0.48, 0.0, -0.2, -0.92, -0.86, 1.09, 0.22, 1.21, -0.83, -0.37, -0.62, -0.14, 0.5, 0.14, -0.67, -1.31, -0.69, 0.61, 1.85, 0.81, -0.5, -0.02, -0.31, 0.13, -0.04, 0.72, -0.09, 0.05, -1.07, -0.25, 0.12, -1.19, -0.17, 0.51, -0.43, -0.49, 0.21, -0.94, -0.09, 1.67, 0.82, 0.52, -0.03, 1.22, 0.5, 0.63, 0.39, -0.59, -2.46, -1.29, -1.05, 0.05, -0.56, -0.3, -0.86, -1.06, -0.14, -1.27, -0.06, 0.18, 0.19, -0.12, -0.84, 0.66, 0.28, -0.38, 0.16, -0.23, -1.56, 0.7, 0.17, 0.95, 0.07, -1.3, -1.63, -0.9, 1.34], "report": "Means over 122 cells, each ± its standard error. Learned potentials melted, quenched and relaxed them, and r²SCAN relaxed their middles further.\nLeft out: 6 because the gap was under 0.2 eV.\nThreshold shift from the blank: −0.15 ± 0.07 V. Single cells scatter by 0.77 V, with quartiles of −0.69, −0.09 and +0.32 V.\nThat is a dipole of −0.06 ± 0.03 D for each added cation, counted positive where the hafnia's side is positive.\nFrom the stack with no layer, the shift would be +0.12 ± 0.07 V. The check against measurements didn't settle which zero is better. Of its oxygens, 30% also bind Si and 49% Hf. Its depths have a standard deviation of 2.2 Å.\nV: effective coordination number 3.9, with V–O bonds of 1.72 Å. Of its oxygens, 19% also bind Si and 58% Hf. Its depths have a standard deviation of 1.8 Å.\nAgainst the stack with no layer, Si–O–Si bridges change by +0.2 ± 0.2 a cell, and oxygens on just one Si by −0.2 ± 0.4. Against the blank, whose HfO₂ itself opens about two bridges, they change by +2.2 ± 0.2 and −4.3 ± 0.4.\nThickness added to the stack with no layer: +3.09 ± 0.03 Å. The melt was held 2.92 Å taller, by an assumed 40.3 Å³ for each added cation with its oxygen, so this thickness mostly repeats an input.\nGap of the whole slab: 2.96 ± 0.08 eV, against 5.09 in the blank. It is r²SCAN's mean of 1.79 eV, plus the 1.18 eV that HSE06 adds in 4 of the cells.\nIn r²SCAN the highest filled state lies 94% on O, with 34% in the two unmelted outer layers. In r²SCAN the lowest empty state lies 72% on V, 25% on O, with 0% in the two unmelted outer layers. A state's shares are as our DFT code divides it among the atoms, and another division would give other shares.\nEnergy to take in a cation from MgO (space group 225, relaxed in r²SCAN in VASP) and V₂O₅ (space group 59, relaxed in r²SCAN in VASP): −0.19 ± 0.03 eV. It includes what the fast quench leaves in the glass.\nr²SCAN's root mean square force on the melted atoms was 0.18 eV/Å before it relaxed them. The largest force left in a cell has a median of 0.10 eV/Å, and is at most 6.25.", "run_times": ["melt and quench of 2 cells with the learned potential PET-MAD, 64 runs (169 atoms): 4,422 to 5,879 s each on 4 vCPUs (AMD EPYC).", "r²SCAN relaxation in our DFT code, 128 runs (169 atoms): 109 to 1,428 s each on 16 vCPUs (AMD EPYC, Intel Xeon).", "HSE06 single point in our DFT code, 4 runs (169 atoms): 686 to 1,022 s each on 16 vCPUs (AMD EPYC)."]}